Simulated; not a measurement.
{"formula": "MgAl2(PO4)3", "space_group": "Cc", "property": "magnetic ground state among collinear orders", "method": {"name": "r²SCAN", "program": "dft", "known_error": "On oxides and halides that come out as metals without a U in our tests, it told rightly whether a magnet has a net moment or is an antiferromagnet in 25 of 44, and gave moments to 32 of 38 that have no magnetic order. Its competing phases and elements may have used any of our builds. Put on one zero, their energies agreed within 0.13 meV per atom in nine of ten, but about one magnetic run in fifty ended in another state."}, "notes": ["The moments are spins alone, and a site's is that within a sphere whose radius is about 0.4 of its atom's shortest bond.", "A label such as O1 counts that element's sites, in the structure's order.", "r²SCAN can give a metal moments that are too large, or that the real one lacks, and can choose the wrong order."], "caution": "Some of these results are doubtful; see the notes after them.", "structure": {"cell": {"a": 13.205, "b": 12.826, "c": 8.926, "beta": 91.2}, "sites": [["Mg", "4a", -0.0016, 0.1245, -0.0069], ["Al", "4a", 0.1228, 0.4876, 0.7376], ["Al", "4a", 0.2625, 0.1258, 0.4828], ["P", "4a", 0.0016, 0.3788, -0.0028], ["P", "4a", 0.1451, 0.0174, 0.7383], ["P", "4a", 0.2475, 0.376, 0.4782], ["O", "4a", 0.0157, 0.2671, 0.0462], ["O", "4a", 0.0306, 0.4536, 0.1246], ["O", "4a", 0.0703, 0.0351, 0.1314], ["O", "4a", 0.065, 0.4021, 0.8598], ["O", "4a", 0.0827, 0.0977, 0.8218], ["O", "4a", 0.1881, 0.4192, 0.3427], ["O", "4a", 0.1925, 0.0626, 0.3441], ["O", "4a", 0.204, 0.4191, 0.6233], ["O", "4a", 0.2299, 0.0713, 0.6541], ["O", "4a", 0.2337, 0.2572, 0.4787], ["O", "4a", 0.3582, 0.4034, 0.4681], ["O", "4a", 0.3898, 0.1027, 0.4542]], "relaxed_in": "r²SCAN", "starting_structure": "a calculated one from the Alexandria database"}, "values": {"magnetic_order": "ferromagnetic", "kind_of_order_is_decided_in_this_method": false, "net_moment_μB_per_formula_unit": 1.0, "magnetisation_T": 0.031, "site_moments_μB": {"O1": 0.08, "O3": 0.2, "O5": 0.22, "O7": 0.03, "O9": 0.04, "O10": 0.03, "O11": 0.07, "O12": 0.04}, "spin_polarisation_at_fermi_level_percent": -95, "whole_band_gap_of_the_insulating_spin_eV": 6.33, "list_of_orders": [{"order": "parallel spins", "energy_meV_per_magnetic_atom": 0}, {"order": "spins opposed in none of the O3–O5 pairs at 2.89 Å and half at 8.18 Å", "energy_meV_per_magnetic_atom": 1.0}, {"order": "spins opposed in none of the O3–O5 pairs at 2.89 Å and all at 8.18 Å", "energy_meV_per_magnetic_atom": 1.9}, {"order": "spins opposed in all of the O3–O5 pairs at 2.89 Å and all at 8.18 Å", "energy_meV_per_magnetic_atom": 18.2}]}, "ground_state": {"method": "r²SCAN", "program": "dft", "energy_above_hull_meV_per_atom": 122}, "notes_on_the_results": {"notes": ["By their coarse meshes of k-points, the list's energies can be several meV off.", "The polarisation is averaged over about 0.1 eV, and is negative since it favours the minority spin.", "The magnetic order is undecided, since the lowest states are too close to rank with confidence. One of them has opposed spins and no net moment, and the values are for another.", "This is the lowest state found from 12 collinear starts. The list's distances and energies, per magnetic atom, are from rougher runs with fewer k-points, on the structure relaxed from parallel spins. With the full k-points, and relaxed only where that promised a gain, the best other state lies 1.1 meV per magnetic atom higher. The list leaves out further states, from +18.6 up. The atoms that count as magnetic here are 1/6 of the O.", "The ground state's Fermi level lies about 0.3 eV below a gap of about 5.9 eV, with 2 holes between them for every 36 atoms. It is a half-metal, with its gap in the majority spin. The crystal's carriers and moments are those of holes in its anions' p bands. A functional without exact exchange spreads such holes too far, and so can a hybrid on the same symmetric structure. A real crystal would probably trap them, on single anions or in bonds between two, and not be a magnetic metal."]}}